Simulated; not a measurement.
{"formula": "SrVOF5", "space_group": "Pbcm", "property": "large polarons", "method": {"name": "r²SCAN, by Fröhlich's model and Feynman's solution of it, from the band masses, the Born charges and the vibrations at Γ", "program": "dft", "known_error": "In our tests on six simple semiconductors and halides, the electrons' coupling lay within 20% of the value that follows from measurements in five (listed by Devreese, arXiv:cond-mat/0004497) and was half of it in CuCl (whose measured phonon we took from memory), and holes, edges of d or f bands and compounds of Pb, Bi or Po weren't tested."}, "notes": ["Masses are in electron masses, at the polar phonons' energy from each band edge, and α is the Fröhlich coupling. The model leaves out short-range forces, which can trap a carrier whatever its α.", "Here k is in the reciprocal vectors of the cell that is given.", "The remaining notes are on the crystal's structure and ground state.", "In our tests on thirteen oxides of pentavalent V, the gap in r²SCAN was from 13% narrower than the measured one to 30% wider, and more often wider."], "caution": "Some of these results are doubtful; see the notes after them.", "values": {"electron_frohlich_coupling": null, "electron_polaron_binding_meV": null, "electron_polaron_mass_m_e": null, "hole_frohlich_coupling": null, "hole_polaron_binding_meV": null, "hole_polaron_mass_m_e": null, "mean_longitudinal_polar_phonon_meV": null}, "structure": {"cell": {"a": 4.754, "b": 9.703, "c": 9.34}, "sites": [["Sr", "4c", 0.0039, 0.25, 0], ["V", "4d", 0.3953, 0.5487, 0.25], ["O", "4d", 0.3532, 0.9441, 0.25], ["F", "4d", 0.0515, 0.6883, 0.25], ["F", "8e", 0.1778, 0.0315, 0.6105], ["F", "8e", 0.5132, 0.6694, 0.1108]], "relaxed_in": "r²SCAN", "starting_structure": "a guess, made by putting other elements into another crystal's structure, and relaxing or resizing it with learned potentials"}, "ground_state": {"method": "r²SCAN", "program": "dft", "energy_above_hull_meV_per_atom": 0, "magnetic_order": "none"}, "notes_on_the_results": {"notes": ["A polar vibration is so soft that the coupling depends on small errors in the forces. The lowest polar one lies at 22 cm⁻¹, and its kinetic energy is 57% F, 22% Sr and 19% O. Adding (2.5 meV)² to the square of each vibration's energy changes the coupling by more than our limit of 8%.", "ε∞ is 2.56 and ε₀ is too large to be sure of, and 1/ε∞ − 1/ε₀, as a mean over directions, is 0.326. The longitudinal polar modes that screen most lie between 5 and 84 meV. One mean stands for them only roughly. Of all this, only ε∞ counts as a value.", "Electrons, at the zone-boundary point k = (0, 0.5, 0): their bands are flat in some direction, so they have no mass, and the model doesn't apply.", "Holes, at Γ: the conductivity mass is 10, and α uses ⟨√m⟩² = 11. Summed over the polar modes, α is 26.15, and with a mean phonon of 30 meV the length √(ħ/2mω) is 3.4 Å. The polaron is bound by 2240 meV, and its mass is 97000. The polaron's binding and mass are unsure, since so strongly coupled a carrier may well trap itself and hop, which a large polaron's model doesn't describe. None of these numbers for the holes counts as a value, since they rest on that soft vibration.", "The lowest vibration at Γ, at 22 cm⁻¹, is too near zero to tell whether the crystal would distort."]}, "run_times": {"this_property": ["r²SCAN DFPT Γ-point phonons, permittivity and Born charges with their ground state (32 atoms, 24 k-points, further k-points of its own for the field's response): 98 s on 16 vCPUs (AMD EPYC).", "r²SCAN single point with band energies, 4 runs (32 atoms, 24 k-points): from 12 s to 25 s (both of those: bands at 56 k-points) on 16 vCPUs, summing to 72 s.", "Together these used 45 vCPU-minutes."]}}